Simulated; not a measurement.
{"formula": "Sb(SH)S", "space_group": "Pnma", "property": "electric field gradients and quadrupole couplings", "method": {"name": "r²SCAN+rVV10", "program": "dft", "known_error": "In our tests on 74 crystals, 83 quadrupole couplings of various elements lay typically 10% from the measured ones, and within 25% four times in five, though small ones can be far off."}, "notes": ["The gradients are for atoms at rest. Vzz is the tensor's principal value of largest size. A coupling is the size of eQVzz/h, for the isotope's tabulated quadrupole moment Q (Stone, IAEA, INDC(NDS)-0833, 2021). A site's number counts its element's sites in the structure's order.", "Spin–orbit coupling is left out, which can move the gradients at and beside Sb. In our tests it moved some heavy elements' by next to nothing, and Bi's in Bi₂Se₃ by over half.", "Our tests had no ²H.", "The remaining notes are on the crystal's structure and ground state.", "The gap in r²SCAN+rVV10 is typically 20 to 30% too narrow, by our tests."], "caution": "The crystal's structure or ground state is in some doubt; see the notes after the results.", "values": {"sites": {"Sb": {"Vzz_1e21_V_per_m2": -23.7, "asymmetry": 0.05, "Vzz_axis": "towards a neighbouring S", "isotope": "121Sb", "quadrupole_coupling_size_MHz": 312, "highest_NQR_line_MHz": 93.4}, "H": {"Vzz_1e21_V_per_m2": 2.09, "asymmetry": 0.01, "isotope": "2H", "quadrupole_coupling_size_MHz": 0.144, "highest_NQR_line_MHz": 0.109}, "S1": {"Vzz_1e21_V_per_m2": 11.2, "asymmetry": 0.06, "isotope": "33S", "quadrupole_coupling_size_MHz": 18.8, "highest_NQR_line_MHz": 9.39}, "S2": {"Vzz_1e21_V_per_m2": 8.61, "asymmetry": 0.16, "isotope": "33S", "quadrupole_coupling_size_MHz": 14.4, "highest_NQR_line_MHz": 7.25}}}, "structure": {"cell": {"a": 8.409, "b": 3.913, "c": 9.829}, "sites": [["Sb", "4c", 0.1028, 0.25, 0.1463], ["H", "4c", 0.4063, 0.25, 0.8984], ["S", "4c", 0.0278, 0.25, 0.6917], ["S", "4c", 0.3361, 0.25, 0.4558]], "relaxed_in": "r²SCAN+rVV10", "starting_structure": "a calculated one from the Alexandria database"}, "ground_state": {"method": "r²SCAN+rVV10", "program": "dft", "energy_above_hull_meV_per_atom": 0, "magnetic_order": "none"}, "notes_on_the_results": {"notes": ["Among the atoms of Sb, Vzz lies along 2 different directions.", "By Löwdin's projections, Sb's p orbital along the axis of Vzz holds 0.88 electrons, and the two across it 0.74 each on average. These counts move charge from anions to cations, so they compare only between sites with like neighbours, and to about 0.03 electron. In our tests an imbalance of under 0.2 electron followed the gradient poorly.", "The remaining notes are on the crystal's structure and ground state.", "The crystal's relaxation moved far from the starting structure."]}, "run_times": {"this_property": ["r²SCAN+rVV10 single point with electric field gradients (16 atoms, 126 k-points): 9 s on 16 vCPUs (Intel Xeon).", "r²SCAN+rVV10 single point (16 atoms, 126 k-points): 12 s on 16 vCPUs (Intel Xeon).", "Together these used 5.6 vCPU-minutes."]}}